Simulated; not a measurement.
{"material": "amorphous SiO₂/largely crystalline HfO₂ with an oxide layer of 50% In and 50% Li", "family": "dipole layers between amorphous silica and largely crystalline hafnia", "design": {"dopant": "Li", "codopant": "In", "share": 50}, "added_cations_1e14_per_cm2": {"In": 3.63, "Li": 3.63}, "method": "Learned potentials made this structure. NEP89 quenched the two films, and PET-MAD relaxed them, and then, with every mass set to 25 u, melted the middle of the stack at 5000 K, held it at 3200 K for 4.5 ps, cooled it to 1400 K in 9 ps and then to 100 K, and relaxed it. r²SCAN at 500 eV (PAW, Γ point, dipole correction) then relaxed it for up to 12 steps, towards 0.12 eV/Å. Atoms tagged 0 stayed where the potentials put them, and those tagged 2 moved as one body. The undoped stacks' and crystalline oxides' values were calculated beforehand in the DFT code, with the same PAW files. A threshold shift is the vacuum step of a blank, which is the same stack with a layer of HfO₂, less this stack's.", "check_against_measurements": "This method missed its check: for six elements, differences between mean shifts were 0.32 V off, where 0.25 was allowed and predicting no change gives 0.44. That supports a large change's direction, and not its size. The other quantities are unchecked. No measured shift was compared for In. No measured shift was compared for Li.", "limits": "There is no silicon channel, gate metal or fixed charge, and the layer was put at the interface by hand. The potentials have no explicit long-range electrostatics. PET-MAD's energies favour large dipoles more than r²SCAN's do, so it probably exaggerates differences between layers. The slab's free faces can set its gap. The melt's height is fixed by an assumed volume for each oxide, which the added thickness mostly repeats.", "note": "This is one small glass. Its step scatters from glass to glass by 0.6 to 1.2 V, depending on the layer, so only the mean of many is a prediction. A state's shares are as the DFT code divides it among the atoms, and another division would give other shares.", "zero_of_the_shifts": "The blank only adds HfO₂ to HfO₂, which should shift nothing, yet its vacuum step lies 0.26 ± 0.05 V from that of the stack with no layer, for an unknown cause. So the zero of these shifts is unsure by about that much, and those from the blank were mostly more negative than the measured ones.", "threshold_shift_of_all_cells_V": {"mean": -0.662, "standard_error": 0.074, "cells": 127, "mean_from_the_stack_with_no_layer": -0.394}, "r2SCAN": {"vacuum_step_hafnia_less_silica_eV": -0.568, "slab_gap_eV": 3.237, "highest_filled_state_shares": {"O": 0.95, "Si": 0.0, "Hf": 0.04, "Li": 0.0, "In": 0.01}, "lowest_empty_state_shares": {"O": 0.48, "Si": 0.0, "Hf": 0.2, "Li": 0.0, "In": 0.31}, "threshold_shift_V": -1.435, "largest_force_left_eV_per_angstrom": 0.088, "dopants": {"In": {"effective_coordination_number": 4.72, "oxygen_bond_angstrom": 2.09, "share_of_its_oxygens_on_Si": 0.47, "share_of_its_oxygens_on_Hf": 0.63}, "Li": {"effective_coordination_number": 3.15, "oxygen_bond_angstrom": 1.99, "share_of_its_oxygens_on_Si": 0.54, "share_of_its_oxygens_on_Hf": 0.46}}, "Si_O_Si_bridges": 41, "oxygens_on_one_Si": 14, "O_O_bonds": 0}, "structure_from_the_learned_potentials": {"cell_angstrom": [10.5, 10.5, 29.0], "elements": "O O Si O Si Si Si O O O O Si O O O O O O O Si O Si O Si O Si Si O O Si O Si O O O O O Si O O Si O Si Si O O Si O O O O Si Si O O O Si O Si O O O O O O O O Si O Si Si O Hf O O Hf O Hf O O Hf O Hf O O O O O Hf Hf O O Hf O O O O Hf O O Hf O O O O O O O Hf Hf O O O O Hf O Hf O Hf Hf O O Hf Hf Hf O O Hf O O Hf O Hf O O O O Hf O Hf O O O O Li O O O Li Li O O O Li O In In In O In", "tags": "0111000110110110100101010110110110111100010001011111101100011000100111012211111112222121122112112121121111221221212222211222112122222111221121211111111111111111", "positions_angstrom": [[1.367, 3.552, 9.286], [0.486, 7.771, 11.696], [6.888, 4.869, 9.807], [4.882, 4.639, 12.787], [2.68, 0.043, 7.491], [1.785, 3.06, 7.79], [7.221, 2.867, 6.175], [8.29, 1.949, 18.575], [8.976, 9.39, 11.227], [1.906, 1.447, 7.723], [6.256, 9.448, 11.639], [4.907, 8.688, 12.189], [5.672, 4.278, 8.878], [0.829, 10.306, 12.193], [5.306, 7.247, 12.862], [3.459, 10.0, 8.837], [3.926, 2.326, 13.509], [0.466, 3.497, 6.865], [2.461, 7.602, 8.817], [0.006, 3.012, 13.129], [6.526, 1.433, 5.774], [4.294, 6.412, 17.173], [8.234, 2.994, 7.527], [7.55, 9.999, 10.82], [9.153, 5.465, 6.797], [5.959, 5.806, 12.53], [7.174, 1.168, 14.205], [6.089, 9.77, 7.008], [7.664, 1.136, 10.882], [6.798, 2.38, 11.463], [8.081, 5.749, 9.116], [0.106, 9.226, 11.19], [0.331, 2.813, 11.494], [5.876, 3.805, 6.388], [10.179, 1.552, 13.708], [0.904, 5.33, 11.297], [6.278, 5.842, 10.934], [1.439, 3.871, 10.875], [10.291, 7.312, 8.11], [7.688, 7.738, 7.585], [4.943, 3.433, 7.698], [6.062, 9.072, 17.722], [8.811, 6.591, 7.918], [9.366, 3.856, 6.645], [3.839, 0.305, 6.343], [3.882, 8.404, 10.955], [5.399, 0.698, 6.74], [2.934, 3.612, 11.351], [8.789, 4.776, 15.543], [10.074, 1.306, 16.683], [4.019, 9.321, 13.348], [0.756, 6.427, 12.522], [8.758, 5.17, 13.934], [5.242, 8.067, 8.798], [7.571, 3.596, 10.636], [9.916, 6.206, 13.456], [3.756, 8.474, 9.369], [8.5, 3.417, 5.255], [6.584, 8.789, 8.175], [5.23, 2.532, 11.16], [2.078, 6.542, 13.431], [1.533, 9.385, 7.195], [3.312, 3.668, 7.488], [7.314, 9.8, 9.224], [1.85, 0.913, 14.714], [0.505, 9.265, 9.587], [5.182, 1.82, 7.93], [0.639, 0.231, 13.808], [6.892, 2.287, 13.063], [4.21, 3.234, 12.269], [1.046, 8.33, 8.373], [0.19, 9.421, 14.616], [8.356, 9.586, 22.21], [4.858, 0.522, 23.737], [1.427, 6.857, 19.339], [1.501, 8.388, 17.58], [2.63, 1.866, 18.487], [6.203, 0.384, 16.968], [7.438, 4.284, 17.729], [5.451, 1.098, 18.663], [1.484, 1.813, 16.778], [10.103, 5.454, 21.929], [1.351, 4.335, 22.214], [3.106, 0.198, 21.926], [3.104, 5.446, 21.919], [2.122, 3.786, 16.516], [10.106, 0.203, 21.918], [5.284, 6.814, 19.936], [1.314, 5.107, 18.027], [6.606, 6.922, 23.311], [1.354, 0.52, 23.739], [5.91, 0.355, 14.81], [8.075, 6.16, 17.058], [1.351, 2.962, 23.688], [2.274, 9.216, 19.407], [0.124, 1.158, 19.5], [4.85, 2.964, 23.692], [8.694, 2.96, 16.809], [3.103, 2.92, 21.732], [4.708, 9.366, 20.094], [6.502, 8.511, 19.514], [8.353, 5.774, 23.745], [7.804, 6.911, 19.168], [1.157, 4.176, 19.984], [1.831, 10.266, 17.134], [4.183, 0.324, 16.573], [10.104, 8.177, 21.732], [6.604, 8.175, 21.728], [6.477, 5.143, 19.426], [10.105, 6.924, 23.317], [4.855, 5.772, 23.734], [5.047, 4.043, 20.1], [10.106, 2.927, 21.731], [0.01, 3.457, 17.748], [3.106, 6.919, 23.307], [3.105, 8.172, 21.723], [10.106, 1.67, 23.312], [6.606, 0.203, 21.921], [6.606, 1.668, 23.316], [3.573, 0.157, 18.51], [8.316, 4.268, 20.172], [8.356, 0.521, 23.738], [1.355, 9.586, 22.21], [3.105, 1.669, 23.316], [9.346, 0.097, 18.419], [1.151, 3.835, 13.831], [8.354, 8.216, 23.684], [3.382, 7.465, 19.77], [4.854, 8.214, 23.681], [8.357, 2.962, 23.686], [4.854, 4.331, 22.213], [6.606, 5.45, 21.922], [8.355, 4.338, 22.216], [3.41, 5.553, 18.292], [8.128, 10.172, 16.836], [8.215, 9.622, 19.982], [1.357, 8.214, 23.683], [4.856, 9.585, 22.21], [8.13, 0.012, 13.678], [9.965, 2.989, 19.676], [1.357, 5.773, 23.74], [9.836, 5.904, 18.053], [6.6, 2.924, 21.735], [8.126, 7.381, 15.59], [3.668, 7.452, 14.122], [7.467, 2.011, 15.592], [7.284, 5.61, 13.421], [9.084, 3.784, 13.158], [3.289, 3.207, 19.75], [6.458, 2.039, 19.936], [4.0, 6.205, 15.605], [10.152, 8.716, 18.242], [3.667, 7.906, 17.71], [9.238, 2.468, 10.351], [1.408, 6.604, 16.557], [9.841, 7.207, 19.731], [2.212, 5.204, 15.01], [3.871, 0.532, 14.467], [5.888, 6.177, 17.494], [8.744, 9.19, 15.101]]}, "structure_after_r2SCAN": {"cell_angstrom": [10.5, 10.5, 29.0], "elements": "O O Si O Si Si Si O O O O Si O O O O O O O Si O Si O Si O Si Si O O Si O Si O O O O O Si O O Si O Si Si O O Si O O O O Si Si O O O Si O Si O O O O O O O O Si O Si Si O Hf O O Hf O Hf O O Hf O Hf O O O O O Hf Hf O O Hf O O O O Hf O O Hf O O O O O O O Hf Hf O O O O Hf O Hf O Hf Hf O O Hf Hf Hf O O Hf O O Hf O Hf O O O O Hf O Hf O O O O Li O O O Li Li O O O Li O In In In O In", "tags": "0111000110110110100101010110110110111100010001011111101100011000100111012211111112222121122112112121121111221221212222211222112122222111221121211111111111111111", "positions_angstrom": [[1.367, 3.552, 9.286], [0.42, 7.717, 11.648], [6.881, 4.875, 9.804], [4.839, 4.617, 12.722], [2.68, 0.043, 7.491], [1.785, 3.06, 7.79], [7.221, 2.867, 6.175], [8.105, 1.808, 18.447], [8.933, 9.344, 11.205], [1.906, 1.447, 7.723], [6.187, 9.443, 11.608], [4.86, 8.663, 12.183], [5.672, 4.278, 8.878], [0.777, 10.263, 12.164], [5.286, 7.232, 12.855], [3.459, 10.0, 8.837], [3.859, 2.311, 13.473], [0.466, 3.497, 6.865], [2.461, 7.602, 8.817], [-0.087, 2.929, 13.052], [6.526, 1.433, 5.774], [4.144, 6.287, 17.082], [8.234, 2.994, 7.527], [7.512, 9.985, 10.829], [9.153, 5.465, 6.797], [5.915, 5.787, 12.496], [7.051, 1.074, 14.131], [6.089, 9.77, 7.008], [7.629, 1.124, 10.859], [6.743, 2.362, 11.429], [8.081, 5.749, 9.116], [0.059, 9.185, 11.17], [0.274, 2.734, 11.427], [5.876, 3.805, 6.388], [10.044, 1.484, 13.638], [0.804, 5.275, 11.259], [6.258, 5.861, 10.906], [1.381, 3.828, 10.875], [10.291, 7.312, 8.11], [7.688, 7.738, 7.585], [4.943, 3.433, 7.698], [5.796, 9.054, 17.662], [8.811, 6.591, 7.918], [9.366, 3.856, 6.645], [3.839, 0.305, 6.343], [3.851, 8.361, 10.946], [5.399, 0.698, 6.74], [2.879, 3.594, 11.339], [8.72, 4.654, 15.458], [9.924, 1.143, 16.6], [3.924, 9.27, 13.315], [0.684, 6.376, 12.48], [8.701, 5.102, 13.871], [5.242, 8.067, 8.798], [7.528, 3.582, 10.616], [9.851, 6.153, 13.419], [3.756, 8.474, 9.369], [8.5, 3.417, 5.255], [6.584, 8.789, 8.175], [5.175, 2.502, 11.113], [2.012, 6.455, 13.371], [1.533, 9.385, 7.195], [3.312, 3.668, 7.488], [7.314, 9.8, 9.224], [1.716, 0.846, 14.65], [0.505, 9.265, 9.587], [5.182, 1.82, 7.93], [0.508, 0.163, 13.765], [6.808, 2.239, 13.024], [4.164, 3.209, 12.23], [1.046, 8.33, 8.373], [0.028, 9.344, 14.531], [8.161, 9.41, 22.103], [4.663, 0.346, 23.631], [1.254, 6.699, 19.226], [1.34, 8.244, 17.463], [2.445, 1.666, 18.463], [6.043, 0.359, 16.903], [7.271, 4.161, 17.594], [5.267, 1.002, 18.615], [1.34, 1.662, 16.75], [9.908, 5.278, 21.822], [1.156, 4.159, 22.107], [2.911, 0.022, 21.819], [2.909, 5.27, 21.813], [1.989, 3.623, 16.434], [9.911, 0.028, 21.811], [5.104, 6.671, 19.824], [1.152, 4.953, 17.931], [6.411, 6.746, 23.204], [1.159, 0.344, 23.632], [5.779, 0.274, 14.727], [7.927, 6.03, 16.953], [1.156, 2.786, 23.582], [2.088, 9.057, 19.3], [-0.076, 0.997, 19.395], [4.656, 2.788, 23.586], [8.565, 2.847, 16.723], [2.908, 2.744, 21.625], [4.516, 9.208, 20.003], [6.309, 8.368, 19.398], [8.158, 5.598, 23.638], [7.638, 6.785, 19.035], [0.981, 4.019, 19.887], [1.724, 10.1, 17.005], [4.026, 0.369, 16.48], [9.909, 8.001, 21.625], [6.41, 7.999, 21.621], [6.297, 5.002, 19.313], [9.91, 6.748, 23.21], [4.66, 5.597, 23.627], [4.882, 3.883, 19.977], [9.911, 2.752, 21.624], [-0.123, 3.292, 17.657], [2.911, 6.743, 23.2], [2.91, 7.996, 21.616], [9.911, 1.494, 23.205], [6.412, 0.027, 21.814], [6.411, 1.492, 23.209], [3.442, -0.013, 18.418], [8.128, 4.109, 20.058], [8.161, 0.345, 23.631], [1.16, 9.41, 22.103], [2.91, 1.493, 23.21], [9.154, -0.056, 18.309], [1.07, 3.745, 13.735], [8.159, 8.04, 23.577], [3.194, 7.309, 19.675], [4.659, 8.038, 23.575], [8.162, 2.786, 23.579], [4.659, 4.155, 22.106], [6.411, 5.274, 21.815], [8.16, 4.162, 22.109], [3.259, 5.413, 18.185], [7.923, 10.027, 16.733], [8.025, 9.462, 19.865], [1.162, 8.038, 23.576], [4.661, 9.409, 22.103], [7.994, -0.081, 13.572], [9.791, 2.831, 19.582], [1.162, 5.597, 23.633], [9.678, 5.739, 17.956], [6.405, 2.748, 21.628], [7.991, 7.252, 15.486], [3.578, 7.365, 14.065], [7.355, 1.902, 15.511], [7.23, 5.549, 13.375], [9.017, 3.742, 13.045], [3.119, 3.028, 19.668], [6.242, 1.988, 19.84], [3.888, 6.069, 15.511], [9.977, 8.575, 18.099], [3.49, 7.767, 17.604], [9.176, 2.422, 10.314], [1.255, 6.442, 16.45], [9.669, 7.075, 19.612], [2.112, 5.076, 14.943], [3.741, 0.503, 14.394], [5.741, 6.086, 17.407], [8.578, 9.078, 15.007]]}, "run_times": ["melt and quench of 2 cells with the learned potential PET-MAD, 64 runs (160 atoms): 4,083 to 8,524 s each on 4 vCPUs (AMD EPYC).", "r²SCAN relaxation, 127 runs (160 atoms): 105 to 904 s each on 16 vCPUs (AMD EPYC, Intel Xeon).", "HSE06 single point, 4 runs (160 atoms): 442 to 1,433 s each on 16 vCPUs (AMD EPYC, Intel Xeon)."]}